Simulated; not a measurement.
{"formula": "BaNi3(P2O7)2", "space_group": "P2_1/c", "property": "band gap", "method": {"name": "HSE06, without phonons or spin–orbit coupling", "program": "dft", "known_error": "In our tests on 44 magnetic insulators of 3d metals, HSE06 missed the measured gap, mostly an edge of absorption, by 0.7 eV on average, and was usually too wide."}, "notes": ["Excitations within a partly filled d shell can absorb light far below this gap.", "Coordinates of k are in the reciprocal axes of the conventional cell.", "The remaining notes are on the crystal's structure and ground state.", "r²SCAN+U can choose the wrong magnetic order, or give one to a crystal that really has none."], "structure": {"cell": {"a": 7.533, "b": 7.788, "c": 9.589, "beta": 112.89}, "sites": [["Ba", "2a", 0, 0, 0], ["Ni", "2b", 0.5, 0, 0], ["Ni", "4e", 0.3177, 0.1249, 0.4759], ["P", "4e", 0.1089, 0.0518, 0.6977], ["P", "4e", 0.3977, 0.7015, 0.1952], ["O", "4e", 0.0946, 0.5167, 0.8143], ["O", "4e", 0.1307, 0.1698, 0.5806], ["O", "4e", 0.1884, 0.6337, 0.1765], ["O", "4e", 0.2359, 0.1133, 0.8596], ["O", "4e", 0.3606, 0.6275, 0.6155], ["O", "4e", 0.4784, 0.5728, 0.1146], ["O", "4e", 0.4949, 0.2066, 0.1332]], "relaxed_in": "r²SCAN+U (U = 2.4 eV on Ni)", "starting_structure": "a guess, made by putting other elements into another crystal's structure, and relaxing or resizing it with learned potentials"}, "values": {"band_gap_eV": 5.38, "gap_type": "direct", "valence_top_at": "zone-boundary point k = (0.5, 0, 0)", "conduction_bottom_at": "zone-boundary point k = (0.5, 0, 0)", "least_direct_gap_eV": 5.38, "sizes_of_the_largest_moments_within_atomic_spheres_μB": {"Ni": 1.75}}, "ground_state": {"method": "r²SCAN+U", "program": "dft", "energy_above_hull_meV_per_atom": 0, "band_gap_eV": 4.11, "magnetic_order": "antiferromagnetic"}, "run_times": {"this_property": ["HSE06 single point with band energies (44 atoms, 12 k-points, bands at 6 k-points, spin-polarised): 1.8 min on 16 vCPUs (AMD EPYC)."]}}